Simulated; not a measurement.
{"formula": "BiCuOSe", "space_group": "P4/nmm", "property": "quasiparticle band gap", "method": {"name": "G₀W₀ from r²SCAN with the DFT code's correction for the incomplete basis, without phonons or spin–orbit coupling, but for the values that name the coupling", "program": "The DFT code, with the basis correction from", "known_error": "In our tests on 40 compounds of Cu, G₀W₀ from r²SCAN with the basis correction and the self-energy's diagonal alone missed 26 measured band gaps by 0.3 eV on average (by 14% in the median) and by 0.8 at worst, and was too wide in 6 and too narrow in 20. It lay from 0.19 eV below to 0.78 eV above the 14 measured optical gaps, which excitons can lower, and differed from them by 7% in the median. Spin–orbit coupling was included in those tests."}, "notes": ["For the gap with spin–orbit coupling, each band edge is moved as the coupling moves it in r²SCAN.", "Coordinates of k are in the reciprocal axes of the conventional cell.", "The remaining notes are on the crystal's structure and ground state.", "The ground state's two gaps alone don't show whether spin–orbit coupling has inverted the bands."], "structure": {"origin_choice": 2, "cell": {"a": 3.916, "c": 9.035}, "sites": [["Bi", "2c", 0.25, 0.25, 0.3612], ["Cu", "2a", 0.75, 0.25, 0], ["O", "2b", 0.75, 0.25, 0.5], ["Se", "2c", 0.25, 0.25, 0.8276]], "relaxed_in": "r²SCAN", "starting_structure": "a calculated one from the Materials Project"}, "values": {"band_gap_eV": 1.06, "gap_type": "indirect", "valence_top_at": "near k = (0.19, 0.17, 0.01)", "conduction_bottom_at": "Z", "least_direct_gap_eV": 1.13, "least_direct_gap_at": "Z", "numerical_error_eV": 0.25, "quasiparticle_weight_at_valence_top": 0.72, "quasiparticle_weight_at_conduction_bottom": 0.8, "gap_between_the_same_states_in_r²SCAN_eV": 0.56, "gap_between_the_same_states_with_bare_exchange_eV": 8.2, "band_gap_with_spin_orbit_eV": 0.7, "gap_type_with_spin_orbit": "direct, or nearly so", "valence_top_with_spin_orbit_at": "Z", "least_direct_gap_with_spin_orbit_eV": 0.7}, "measured": ["The measured band gap is 0.82 eV, at an unstated temperature, by infrared diffuse reflectance, on a powder, taken here to be of the form with space group P4/nmm (Richard et al., Journal of Solid State Chemistry, 2012).", "A measured gap includes the effects of vibrations and of spin–orbit coupling, which usually narrow it, and an optical one is lower again by the exciton's binding. Where the gap is indirect, a value that isn't said to be direct or indirect may be the lowest direct gap.", "Measured: band gap 0.8 eV (tetragonal ZrCuSiAs type, powder, 300 K, UV-Vis diffuse reflectance).", "Measured: band gap 0.82 eV (ZrSiCuAs type)."], "ground_state": {"method": "r²SCAN", "program": "dft", "energy_above_hull_meV_per_atom": 0, "band_gap_eV": 0.56, "band_gap_with_spin_orbit_eV": 0.21, "magnetic_order": "none"}, "notes_on_the_results": {"notes": ["On 128 k-points, with the screening and the empty bands cut off at 100 eV, G₀W₀'s gap is an unconverged 0.64 eV between the final edge states. Extrapolating the mesh, from 36 and 128 points, changes that by 0.00 eV. The DFT code's own correction for the incomplete basis, taken from two further runs on that finer mesh, one without it and one with it and with the program's own choice of bands and screening cutoff, changes it by +0.42 eV. An edge lies between the mesh's points, where the correction is interpolated. The numerical error is about ±0.25 eV, mostly from the basis. The basis's share of that error isn't measured for this crystal, but is taken as 40% of the correction, and at least 0.25 eV.", "The compact d levels of Cu converge very slowly with the basis in GW, so where they form a band edge, the gap rests on the DFT code's correction for that basis, and may be off by a few tenths of an eV.", "With the coupling, r²SCAN's least direct gap is 0.21 eV. Its bands are taken not to be inverted, since the states on the gap's two sides don't exchange their weights on the elements.", "As is usual, this G₀W₀ takes only the self-energy's diagonal, and linearises the quasiparticle equation. The weights Z are from the runs without the basis correction.", "The DFT code gives the quasiparticle levels and their correction for the basis, and our own scripts extrapolate them in k-points and interpolate them onto a denser mesh of k-points."]}, "run_times": {"this_property": ["G₀W₀@r²SCAN quasiparticle energies with their ground state (8 atoms, 36 k-points, 371 bands, 100 eV screening cutoff): 25 s on 4 vCPUs (AMD EPYC).", "G₀W₀@r²SCAN quasiparticle energies with their ground state (8 atoms, 128 k-points, 371 bands, 100 eV screening cutoff): 20 s on 16 vCPUs (AMD EPYC).", "r²SCAN single point with band energies, 3 runs (8 atoms): from 6 s (192 k-points, bands at 25 k-points) to 9 s (192 k-points, bands at 1 k-point) on 4 vCPUs (AMD EPYC), summing to 22 s.", "G₀W₀@r²SCAN quasiparticle energies without the basis correction, with their ground state (8 atoms, 128 k-points, 371 bands, 100 eV screening cutoff): 5.1 min on 4 vCPUs (Intel Xeon).", "G₀W₀@r²SCAN quasiparticle energies with the basis correction, with their ground state (8 atoms, 128 k-points, 256 bands, 100 eV screening cutoff): 5.0 min on 4 vCPUs (Intel Xeon).", "r²SCAN+SOC single point with band energies (8 atoms, 100 k-points, with a search for the band edges over many further k-points): 18 s on 16 vCPUs (AMD EPYC).", "r²SCAN+SOC single point with band energies (8 atoms, 100 k-points, bands at 9 k-points): 13 s on 4 vCPUs (AMD EPYC).", "Together these used 54 vCPU-minutes."]}}